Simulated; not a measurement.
{"formula": "Nb3CoAl3Si2", "space_group": "P-62m", "property": "electric field gradients and quadrupole couplings", "method": {"name": "r²SCAN", "program": "dft", "known_error": "In our tests on 74 crystals, 83 quadrupole couplings of various elements lay typically 10% from the measured ones, and within 25% four times in five, though small ones can be far off."}, "notes": ["The gradients are for atoms at rest. Vzz is the tensor's principal value of largest size. A coupling is the size of eQVzz/h, for the isotope's tabulated quadrupole moment Q (Stone, IAEA, INDC(NDS)-0833, 2021).", "The remaining notes are on the crystal's structure and ground state.", "r²SCAN puts the magnetic metals Cr, Fe and Co too low in energy beside many of their compounds, so one that has been made can seem unstable, most of all where that element is among its competing phases."], "caution": "Some of these results are doubtful; see the notes after them.", "structure": {"cell": {"a": 6.557, "c": 3.531}, "sites": [["Nb", "3f", 0.4059, 0, 0], ["Co", "1a", 0, 0, 0], ["Al", "3g", 0.7555, 0, 0.5], ["Si", "2d", "1/3", "2/3", 0.5]], "relaxed_in": "r²SCAN", "starting_structure": "a calculated one from the Alexandria database"}, "values": {"sites": {"Nb": {"Vzz_1e21_V_per_m2": 1.23, "asymmetry": 0.56, "isotope": "93Nb", "quadrupole_coupling_size_MHz": 9.54, "highest_NQR_line_MHz": 1.55}, "Co": {"Vzz_1e21_V_per_m2": -2.82, "asymmetry": 0.0, "isotope": "59Co", "quadrupole_coupling_size_MHz": 28.6, "highest_NQR_line_MHz": 6.13}, "Al": {"Vzz_1e21_V_per_m2": -1.39, "asymmetry": 0.2, "Vzz_axis": "along c", "isotope": "27Al", "quadrupole_coupling_size_MHz": 4.94, "highest_NQR_line_MHz": 1.47}, "Si": {"Vzz_1e21_V_per_m2": -1.37, "asymmetry": 0.0}}}, "ground_state": {"method": "r²SCAN", "program": "dft", "energy_above_hull_meV_per_atom": 82, "magnetic_order": "none"}, "notes_on_the_results": {"notes": ["By Löwdin's projections, Al's p orbital along the axis of Vzz holds 0.85 electrons, and the two across it 0.72 each on average. These counts move charge from anions to cations, so they compare only between sites with like neighbours, and to about 0.03 electron. In our tests an imbalance of under 0.2 electron followed the gradient poorly.", "At Nb, Co and Si, a coarser mesh of k-points may change the gradient by up to a quarter, or by 0.04 × 10²¹ V/m² where it is small."]}, "run_times": {"this_property": ["r²SCAN single point with electric field gradients (9 atoms, 3,887 k-points): 12 s on 16 vCPUs (AMD EPYC).", "r²SCAN single point with electric field gradients (9 atoms, 1,800 k-points): 26 s on 4 vCPUs (AMD EPYC).", "r²SCAN single point (9 atoms, 896 k-points): 41 s on 4 vCPUs (Intel Xeon).", "Together these used 7.7 vCPU-minutes."]}}